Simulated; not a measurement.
{"formula": "V7Ru", "space_group": "Im-3m", "property": "relaxed structure and formation energy", "method": {"name": "r²SCAN", "program": "dft", "known_error": "On magnetic metals in our tests, it missed measured formation enthalpies by 0.08 eV per atom and volumes by 2% on average. Its competing phases and elements may have used one too. Put on one zero, their energies agreed within 0.13 meV per atom in nine of ten, but about one magnetic run in fifty ended in another state."}, "notes": ["A learned potential took the relaxation's first steps, and DFT finished it. No distortion of lower symmetry was looked for, except any that an order of spins or orbitals brings, so the crystal may be unstable against one.", "The hull is built from a list of measured and predicted phases of these elements, in the same method. Most of those were relaxed by a learned potential and then loosely by DFT, which in a few left the potential's cell as it was.", "In our tests the cohesive energies of 22 transition metals missed by 0.4 eV per atom on average, and a compound carries its elements' errors in proportion.", "The states at the Fermi level are averaged over about 0.1 eV.", "A label such as V1 counts that element's sites, in the structure's order.", "The formation energy is relative to bcc V and hcp Ru."], "caution": "Some of these results are doubtful; see the notes after them.", "structure": {"cell": {"a": 5.952}, "sites": [["V", "6b", 0, 0.5, 0.5], ["V", "8c", 0.25, 0.25, 0.25], ["Ru", "2a", 0, 0, 0]], "relaxed_in": "r²SCAN", "before_relaxation": {"source": "a calculated one, made by putting other elements into a structure from the Materials Project or the Crystallography Open Database and relaxing it with the learned potential PET-OMat", "space_group": "Im-3m", "cell": {"a": 5.984}, "sites": [["V", "6b", 0, 0.5, 0.5], ["V", "8c", 0.25, 0.25, 0.25], ["Ru", "2a", 0, 0, 0]]}}, "values": {"formation_energy_eV_per_atom": -0.183, "energy_above_hull_meV_per_atom": 15, "cohesive_energy_eV_per_atom": 5.06, "band_gap_eV": 0.0, "states_at_fermi_level_per_eV_per_atom": 1.25, "unenhanced_sommerfeld_coefficient_mJ_per_K2_per_mol_of_atoms": 2.95, "density_g_per_cm3": 7.21, "volume_Å3_per_atom": 13.18, "magnetic_order": "ferromagnetic", "kind_of_order_is_decided_in_this_method": false, "net_moment_μB_per_formula_unit": 1.26, "dimensions_of_bonding": 3, "is_polar": false, "nearest_neighbours_Å": {"V–Ru": 2.58, "V–V": 2.58}, "neighbours": {"V1": "12 V (8 at 2.58 and 4 at 2.98 Å) and 2 Ru at 2.98 Å", "V2": "2 Ru at 2.58 Å and 12 V (6 at 2.58 and 6 at 2.98 Å)", "Ru": "14 V (8 at 2.58 and 6 at 2.98 Å)"}, "lowest_mixture_of_other_formulas": [{"formula": "V8Ru", "space_group": "I4/mmm", "share_of_atoms": 0.75, "formation_energy_eV_per_atom": -0.172, "structure_is_from": "OQMD"}, {"formula": "V5Ru", "space_group": "Cmmm", "share_of_atoms": 0.25, "formation_energy_eV_per_atom": -0.253, "structure_is_from": "OQMD"}], "energy_above_that_mixture_meV_per_atom": 9}, "notes_on_the_results": {"notes": ["The crystal lies 15 meV per atom above another structure of this formula, one from Alexandria in space group I4/mmm. That structure has a formation energy of −0.198 eV per atom and 13.2 Å³ per atom, and is listed with 8 atoms in its primitive cell. On its own mesh of k-points, that structure's gap is zero in r²SCAN.", "The magnetic order is undecided, since the lowest states are too close to rank with confidence. DFT often gives a metal weak moments that the real one lacks, so this one's may not be real."]}, "run_times": {"relaxation_and_ground_state": ["r²SCAN single point, 8 runs (8 atoms): from 5 s (7×7×7 k-mesh, light settings) to 22 s (7×7×7 k-mesh, spin-polarised, light settings) on 4 vCPUs (AMD EPYC), summing to 84 s.", "r²SCAN single point, 2 runs (16 atoms, 256 k-points, spin-polarised, light settings): 19 to 37 s each on 16 vCPUs (AMD EPYC).", "r²SCAN relaxation, 2 runs (8 atoms, 7×7×7 k-mesh, spin-polarised): 16 s (4 steps) and 21 s (5 steps) on 4 vCPUs (AMD EPYC).", "r²SCAN relaxation (16 atoms, 500 k-points, spin-polarised, 6 steps): 66 s on 16 vCPUs (AMD EPYC).", "r²SCAN single point (16 atoms, 256 k-points, spin-polarised, light settings): 65 s on 4 vCPUs (AMD EPYC).", "r²SCAN single point, 2 runs (16 atoms, spin-polarised): 31 s (500 k-points) and 38 s (256 k-points, light settings) on 16 vCPUs (AMD EPYC).", "r²SCAN single point with band energies (8 atoms, 10×10×10 k-mesh, bands at 96 k-points, spin-polarised): 9 s on 16 vCPUs (AMD EPYC).", "Together these used 66 vCPU-minutes."]}}